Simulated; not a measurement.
{"formula": "Li5MgAu6", "space_group": "P2/m", "property": "electric field gradients and quadrupole couplings", "method": {"name": "r²SCAN", "program": "dft", "known_error": "These runs use's own PAW data, which differ from the ground state's."}, "notes": ["The gradients are for atoms at rest. Vzz is the tensor's principal value of largest size. A coupling is the size of eQVzz/h, for the isotope's tabulated quadrupole moment Q (Stone, IAEA, INDC(NDS)-0833, 2021). A site's number counts its element's sites in the structure's order.", "Spin–orbit coupling is left out, which can move the gradients at and beside Au. In our tests it moved some heavy elements' by next to nothing, and Bi's in Bi₂Se₃ by over half."], "caution": "Some of these results are doubtful; see the notes after them.", "structure": {"cell": {"a": 4.42, "b": 6.262, "c": 6.873, "beta": 105.55}, "sites": [["Li", "1a", 0, 0, 0], ["Li", "2m", 0.3336, 0, 0.6691], ["Li", "2n", 0.3349, 0.5, 0.6674], ["Mg", "1b", 0, 0.5, 0], ["Au", "2j", 0.5, 0.2397, 0], ["Au", "4o", 0.1707, 0.2456, 0.3397]], "relaxed_in": "r²SCAN", "starting_structure": "a calculated one from the Alexandria database"}, "values": {"sites": {"Li1": {"Vzz_1e21_V_per_m2": -0.02}, "Li2": {"Vzz_1e21_V_per_m2": -0.02}, "Li3": {"Vzz_1e21_V_per_m2": 0.02}, "Mg": {"Vzz_1e21_V_per_m2": 0.21, "asymmetry": 0.2, "isotope": "25Mg", "quadrupole_coupling_size_MHz": 1.01, "highest_NQR_line_MHz": 0.3}, "Au1": {"Vzz_1e21_V_per_m2": 5.64, "asymmetry": 0.37, "Vzz_axis": "at 48° to its shortest bond (to Li)", "isotope": "197Au", "quadrupole_coupling_size_MHz": 74.6, "highest_NQR_line_MHz": 38.2}, "Au2": {"Vzz_1e21_V_per_m2": -5.49, "asymmetry": 0.39, "Vzz_axis": "towards a neighbouring Au", "isotope": "197Au", "quadrupole_coupling_size_MHz": 72.6, "highest_NQR_line_MHz": 37.2}}}, "ground_state": {"method": "r²SCAN", "program": "dft", "energy_above_hull_meV_per_atom": 3, "magnetic_order": "none"}, "notes_on_the_results": {"notes": ["At Au1, a coarser mesh of k-points changes the gradient by 17%.", "At Au2, a coarser mesh of k-points changes the gradient by 7%.", "By Löwdin's projections in the DFT code, Au1's d orbitals hold 9.84 electrons, and dxy + dx²−y² − (dxz + dyz)/2 − dz² is −0.01, with z along the axis of Vzz; Au2's d orbitals hold 9.84 electrons, and dxy + dx²−y² − (dxz + dyz)/2 − dz² is +0.01, with z along the axis of Vzz. These counts move charge from anions to cations, so they compare only between sites with like neighbours, and to about 0.03 electron. A positive imbalance makes Vzz more positive, but uneven p orbitals, which aren't counted, often outweigh it.", "The gradient at Au1 and Au2 is less sure than the known error says. Those of linear gold(I) were 11 to 38% too small, and those of square-planar gold(III) up to 1.9 mm/s off, most of all where the measured one is near zero.", "At Li1, Li2, Li3 and Mg, a coarser mesh of k-points may change the gradient by up to a quarter, or by 0.04 × 10²¹ V/m² where it is small.", "At Li1 the asymmetry comes out as 0.45, and 7Li's coupling and highest NQR line as 0.021 and 0.011 MHz. Only Vzz is given as a value, and it shows only that the gradient is near zero, since in a metal so small a one may be mostly the k-mesh's noise.", "At Li2 the asymmetry comes out as 0.89, and 7Li's coupling and highest NQR line as 0.015 and 0.009 MHz. Only Vzz is given as a value, and it shows only that the gradient is near zero, since in a metal so small a one may be mostly the k-mesh's noise.", "At Li3 the asymmetry comes out as 0.04, and 7Li's coupling and highest NQR line as 0.02 and 0.01 MHz. Only Vzz is given as a value, and it shows only that the gradient is near zero, since in a metal so small a one may be mostly the k-mesh's noise.", "Where the asymmetry is near 1, Vzz's sign and axis say little."]}, "run_times": {"this_property": ["r²SCAN single point with electric field gradients (12 atoms, 980 k-points): 2.2 min on 4 vCPUs (Intel Xeon).", "r²SCAN single point with electric field gradients on a coarser k-mesh as a check (12 atoms, 480 k-points): 56 s on 4 vCPUs (Intel Xeon).", "r²SCAN single point (12 atoms, 480 k-points): 21 s on 16 vCPUs (Intel Xeon).", "Together these used 18 vCPU-minutes."]}}